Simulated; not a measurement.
{"formula": "PbMnIn4S8", "space_group": "R3m", "property": "orbital make-up of the electronic states", "method": {"name": "r²SCAN, with Löwdin's projections of the states", "program": "our DFT code", "known_error": "In our tests on 61 crystals, our DFT code and VASP agreed within 0.05 eV on a centre and 1 point on a share nine times in ten, but another choice of orbitals often changes a share by 10 to 60% of itself, and typically moves a centre by 0.1 eV, or by 0.3 for an early metal's d and 0.7 for a metal's p."}, "notes": ["Our DFT code projects the states on free atoms' orbitals, made orthogonal by Löwdin's method, and our own script averages over energy, so counts and shares are approximate.", "A shell's centre is the mean energy of the middle 80% of its filled states, over all its element's atoms, and its marks are the means around their 10% and 90% points. Its count includes its share of the bonds, so a formally empty shell has one too.", "Energies are from the Fermi level, and states are counted down to −12 eV, or −17 for Pb 6s, Pb 6p, In 5s, In 5p and S 3p. A shell may have gaps between its marks, so its centre is a mean and needn't be a level. Weight in a distant band can pull a mark far out, and the centre too.", "Densities of states are of both spins, and are converged to about 5%, except beside narrow peaks and in dips. Those at the Fermi level are averaged over about 0.1 eV, so beside a steep edge they take in its tail.", "The rest of the states lies in shells that aren't named, such as most elements' outer s, or in no orbital, as between the atoms. Most metals' empty p shells aren't projected on, so their neighbours' counts and shares take in part of that weight.", "These states are calculated without spin–orbit coupling, which would split In 5p and Pb 6p.", "The remaining notes are on the crystal's structure and ground state.", "Without a U, r²SCAN can turn an insulating sulfide or selenide with moments into a metal, as r²SCAN did GaV₄S₈ in our tests, though most such metals had no gap in HSE06 either.", "r²SCAN can give a metal moments that are too large, or that the real one lacks, and can choose the wrong order."], "structure": {"cell": {"a": 7.95, "c": 18.405}, "sites": [["Pb", "3a", 0, 0, 0], ["Mn", "3a", 0, 0, 0.3968], ["In", "3a", 0, 0, 0.7757], ["In", "9b", 0.1612, 0.8388, 0.2288], ["S", "3a", 0, 0, 0.1491], ["S", "3a", 0, 0, 0.6379], ["S", "9b", 0.155, 0.845, 0.4838], ["S", "9b", 0.1942, 0.8058, 0.9781]], "relaxed_in": "r²SCAN", "starting_structure": "a calculated one from the Alexandria database"}, "values": {"filled_shells": {"Pb 6s": {"electrons_per_atom": 1.9, "centre_eV": -7.45, "lower_mark_eV": -11.0, "upper_mark_eV": -1.0}, "Pb 6p": {"electrons_per_atom": 1.6, "centre_eV": null, "lower_mark_eV": null, "upper_mark_eV": -1.9}, "Mn 3d": {"electrons_per_atom": 5.3, "centre_eV": -3.35, "lower_mark_eV": -4.8, "upper_mark_eV": -1.4}, "In 5s": {"electrons_per_atom": 1.0, "centre_eV": -7.2, "lower_mark_eV": -13.7, "upper_mark_eV": -4.7}, "In 5p": {"electrons_per_atom": 1.5, "centre_eV": null, "lower_mark_eV": null, "upper_mark_eV": -3.0}, "S 3p": {"electrons_per_atom": 4.7, "centre_eV": -3.62, "lower_mark_eV": -6.2, "upper_mark_eV": -1.8}}, "states_at_the_fermi_level_per_eV_per_atom": 0.11, "mean_states_per_eV_per_atom_in_ranges_from_the_fermi_level": {"−1.5 to 0 eV": 0.18, "−0.3 to 0 eV": 0.13, "0 to 0.3 eV": 0.056, "0 to 1.5 eV": 0.25}, "shares_at_the_fermi_level_percent": {"S 3p": 59, "Pb 6s": 11, "In 5s": 9, "Mn 3d": 9, "In 5p": 3, "Pb 6p": 2, "the rest": 7}, "states_at_the_fermi_level_per_eV_per_atom_of_its_element": {"Pb 6s": 0.17, "Pb 6p": 0.025, "Mn 3d": 0.14, "In 5s": 0.035, "In 5p": 0.011, "S 3p": 0.11}}, "ground_state": {"method": "r²SCAN", "program": "our DFT code", "energy_above_hull_meV_per_atom": 85, "magnetic_order": "antiferromagnetic"}, "notes_on_the_results": {"notes": ["Part of Pb 6p lies far down, among the s bands, which pull its lower mark down to −13.2 eV, and can pull its centre too, which comes out at −4.85 eV, so neither is given as a value.", "Part of In 5p lies far down, among the s bands, which pull its lower mark down to −14.0 eV, and can pull its centre too, which comes out at −7.12 eV, so neither is given as a value.", "Within 1.5 eV of the Fermi level the density of states, per eV and atom and averaged over about 0.1 eV, is highest (0.50) at +1.25 eV. Within 1.5 eV of the Fermi level it is lowest (0.039) at +0.20 eV."]}, "run_times": {"this_property": ["Our DFT code, r²SCAN single point with density of states (28 atoms, 6×6×6 k-mesh, 10×10×10 k-mesh for the density of states, spin-polarised): 8.1 min on 16 vCPUs (Intel Xeon)."]}}